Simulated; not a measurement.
{"formula": "Eu2RhSbO7", "space_group": "Imma", "property": "Mössbauer parameters", "of": {"nucleus": "121Sb"}, "method": {"name": "r²SCAN", "program": "dft", "known_error": "In our tests its isomer shifts missed 16 measured ones by 0.5 mm/s on average, and its quadrupole couplings missed 83 measured ones of various elements, three of them Sb's, by 10% in the median."}, "notes": ["The parameters are for atoms at rest. Velocities are for the γ ray of 37.13 keV. The coupling is eQVzz, for the ground level's tabulated quadrupole moment Q of −543 mb (Stone, IAEA, INDC(NDS)-0833, 2021).", "The hyperfine field rests on the calculated magnetic order, leaves out its orbital and dipolar parts, and isn't given as a value. At Sb in Pd₂MnSb it was 15% too large (Phys. Rev. C 13, OSTI 7362589).", "The isomer shift is against InSb, from the density at the nucleus by a straight line that is fitted to the measured shifts of 16 sites. In our tests that line put InSb itself at +0.47 mm/s, and not at zero. How well it ranks similar crystals hasn't been tested.", "Spin–orbit coupling is left out, which can move the gradients at and beside Eu and Sb. In our tests it moved some heavy elements' by next to nothing, and Bi's in Bi₂Se₃ by over half.", "The gradients are those of the magnetic state, whose order, uneven filling of the orbitals or slight distortion can give a site a gradient or an asymmetry that the structure's symmetry forbids.", "The remaining notes are on the crystal's structure and ground state.", "r²SCAN can make the volume of a compound of divalent Eu 5% too small. It also binds trivalent Eu too weakly, by about 0.6 eV for each Eu atom beyond its usual error, in our test against measurement.", "r²SCAN can choose the wrong magnetic order in a metal."], "caution": "The crystal's structure or ground state is in some doubt; see the notes after the results.", "structure": {"cell": {"a": 7.277, "b": 7.416, "c": 10.355}, "sites": [["Eu", "4a", 0, 0, 0], ["Eu", "4c", 0.25, 0.25, 0.25], ["Rh", "4d", 0.25, 0.25, 0.75], ["Sb", "4b", 0, 0, 0.5], ["O", "4e", 0, 0.25, 0.125], ["O", "4e", 0, 0.25, 0.4255], ["O", "4e", 0, 0.25, 0.833], ["O", "16j", 0.2023, 0.0405, 0.6248]], "relaxed_in": "r²SCAN", "starting_structure": "a guess, made by putting other elements into another crystal's structure, and relaxing or resizing it with learned potentials"}, "values": {"sites": {"Sb": {"isomer_shift_mm_per_s": 7.44, "quadrupole_coupling_mm_per_s": -4.42, "Vzz_1e21_V_per_m2": 10.1, "asymmetry": 0.36, "Vzz_axis": "at 86° to its shortest bond (to O)", "contact_hyperfine_field_T": null}}}, "ground_state": {"method": "r²SCAN", "program": "dft", "energy_above_hull_meV_per_atom": 0, "magnetic_order": "ferromagnetic"}, "notes_on_the_results": {"notes": ["At Sb the calculation gives a contact hyperfine field of +8.4 T, counted as positive along the crystal's net spin moment.", "By Löwdin's projections, Sb's valence shell holds 0.99 s and 1.75 p electrons, of which the p orbital along the axis of Vzz holds 0.58 electrons, and the two across it 0.59 each on average. These counts move charge from anions to cations, so they compare only between sites with like neighbours, and to about 0.03 electron. In our tests an imbalance of under 0.2 electron followed the gradient poorly. In a few test crystals an s electron was worth about −19 mm/s of shift, and a p electron +1.", "The remaining notes are on the crystal's structure and ground state.", "Its Eu has a moment of about 6 μB, which marks it as trivalent, or nearly so. The real trivalent ion has no moment in its ground state, since its orbital moment, which is left out here, cancels its spin. r²SCAN also puts its one empty majority-spin 4f level at or just above the Fermi level, which closes any real gap or makes it far too narrow.", "r²SCAN puts europium's filled 4f states too high, which often closes a gap, and then makes its magnetic order unreliable. In that functional the crystal's electrons nearly fill whole bands, so the real one may well be a semiconductor."]}, "run_times": {"this_property": ["r²SCAN single point with electric field gradients, 2 runs (22 atoms, spin-polarised): 3.4 min (7×7×7 k-mesh) and 6.7 min (9×9×9 k-mesh) on 16 vCPUs (Intel Xeon).", "r²SCAN single point (22 atoms, 384 k-points, spin-polarised): 91 s on 16 vCPUs (AMD EPYC).", "Together these used 3.1 vCPU-hours."]}}